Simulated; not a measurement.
{"formula": "Bi3MnO6", "space_group": "Cmc2_1", "property": "refractive index and optical absorption", "method": {"name": "r²SCAN+U by independent particles, moved to HSE06's gap, without excitons, local fields, phonons or spin–orbit coupling", "program": "dft", "known_error": "We have no test on magnets, and in our tests on 54 other crystals with direct gaps over 1.2 eV, it missed the refractive index measured below the gap by 3% on average."}, "notes": ["The onsets share the error of HSE06's gap. In our tests on 44 magnetic insulators of 3d metals, HSE06 missed the measured gap, mostly an edge of absorption, by 0.7 eV on average, and was usually too wide.", "Coordinates of k are in the reciprocal axes of the conventional cell.", "The remaining notes are on the crystal's structure and ground state.", "In our tests on oxides, the gap in r²SCAN with a U missed measured ones by 0.5 eV on average, and was about as often too wide as too narrow.", "r²SCAN+U can choose the wrong magnetic order, or give one to a crystal that really has none."], "caution": "Some of these results are doubtful; see the notes after them.", "structure": {"cell": {"a": 9.626, "b": 11.362, "c": 5.462}, "sites": [["Bi", "4a", 0, 0.101, 0], ["Bi", "8b", 0.2073, 0.3711, 0.017], ["Mn", "4a", 0, 0.3746, 0.5066], ["O", "4a", 0, 0.2842, 0.7898], ["O", "4a", 0, 0.4724, 0.2079], ["O", "8b", 0.1408, 0.0238, 0.7382], ["O", "8b", 0.1666, 0.2852, 0.367]], "relaxed_in": "r²SCAN+U (U = 1.7 eV on Mn)", "starting_structure": "a calculated one from the Alexandria database"}, "values": {"refractive_index_at_long_wavelengths": 2.46, "electronic_permittivity": 6.06, "refractive_index_at_589_nm": 2.74, "refractive_index_at_589_nm_by_polarisation": {"along a": 2.61, "along b": 2.81, "along c": 2.78}, "birefringence_at_long_wavelengths": 0.129, "birefringence_at_589_nm": 0.2, "abbe_number": null, "onset_of_direct_absorption_at_1_per_μm_eV": 2.21, "onset_above_band_gap_eV": 0.3, "onset_of_direct_absorption_at_10_per_μm_eV": 2.48, "direct_absorption_at_589_nm_per_μm": 0.34, "efficiency_of_an_ideal_solar_cell_0.5_μm_thick_by_direct_absorption_percent": 16.5}, "ground_state": {"method": "r²SCAN+U", "program": "dft", "energy_above_hull_meV_per_atom": 75, "magnetic_order": "ferromagnetic", "kind_of_order_is_decided_in_this_method": false}, "notes_on_the_results": {"notes": ["Every transition is moved up by 0.99 eV, which makes the least direct gap 1.92 eV, as in HSE06. That is also its band gap, to within 0.02 eV.", "The transition across r²SCAN+U's least direct gap, at a point near k = (0, 1, 0.21), is forbidden or nearly so: its Kane energy 2|p|²/m is under 0.01 eV. No transition at that point up to 3.0 eV higher has a mean Kane energy of 1 eV.", "Some polarisation reaches 1 per μm at 2.17 eV, and at 2.36 eV all of them do, a spread of 0.19 eV. By axis, it is first reached at 2.17 eV along a, 2.31 eV along b and 2.36 eV along c.", "Up to 9 eV, the mean ε₂, smoothed by 0.1 eV, has peaks of 2.8 at 2.6 eV and 7.8 at 6.7 eV.", "Light of 589 nm lies above the direct gap, so the index there is the real part of a complex one, which we haven't tested and which can change fast with the wavelength. The mean index rises by 0.2472 from 656 to 486 nm, for an Abbe number of 7.0, which doesn't count, since the crystal absorbs at or near those wavelengths.", "Sunlight (AM1.5G) offers 16.8 mA/cm² above the band gap of 1.91 eV, of which a film 500 nm thick on a mirror, with no reflection at its front, absorbs 11.2. With only the radiative loss of a perfect absorber with that gap, a film's efficiency would be 16.5%. That is as uncertain as the absorption near the edge.", "The shift exceeds the gap that it corrects, so the strength of the absorption near the edge is uncertain. Where that absorption is strong, the index is uncertain too, even at long wavelengths. In a magnet one shift for all transitions is crude, and those within an ion's own shell, which colour many such crystals, are missing. If p, d or f levels of Bi form a band edge, spin–orbit coupling mixes them, which can brighten a weak or forbidden transition, though not one that parity forbids, and can shrink the spread between polarisations.", "The remaining notes are on the crystal's structure and ground state.", "The magnetic order is undecided, since the lowest states are too close to rank with confidence.", "The gap depends on the order: in r²SCAN+U and on the same k-points, another state, with opposed spins and no net moment, has a gap that is 0.18 eV wider."]}, "run_times": {"this_property": ["HSE06 single point with band energies (20 atoms, 36 k-points, bands at 7 k-points, spin-polarised): 94 s on 16 vCPUs (AMD EPYC).", "r²SCAN+U single point with independent-particle optics (20 atoms, 128 k-points, 173 bands, k·p interpolation between the k-points, spin-polarised): 81 s on 16 vCPUs (AMD EPYC).", "r²SCAN+U single point with independent-particle optics (20 atoms, 128 k-points, 1 k-point for the optics, 37 empty bands, spin-polarised): 62 s on 16 vCPUs (AMD EPYC).", "Together these used 63 vCPU-minutes."]}}